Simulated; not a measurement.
{"formula": "InNbO4", "space_group": "C2/m", "property": "point defect", "of": {"defect": "Mg on In's site"}, "method": {"name": "r²SCAN supercell at one k-point, searched from several starting structures in PBEsol, relaxed in VASP, given its energies by single points in our DFT code, corrected for its size, and set against HSE06's band edges", "program": "VASP 6.6.1 for the supercells' structures, with our DFT code for their energies, our DFT code for the band edges and the permittivity, and pydefect 0.10.1 for the correction", "known_error": "Twenty-four acceptors' levels were 0.26 eV from measured ones on average, and mostly too deep; formation energies were 0.5 eV off for Schottky and Frenkel pairs, nearly all in halides, and a like calculation of neutral oxygen vacancies was 0.8 eV off. All those tests but the oxygen vacancies' had VASP's energies for the supercells, and not our DFT code's. The cells weren't relaxed again in our DFT code, which would usually change the energies only slightly."}, "notes": ["Charges from +1 to −1 were calculated, in a supercell of 72 atoms whose images lie 9.9 Å apart. There, at one mean-value k-point, away from Γ, VASP relaxed ten defect structures with PBEsol, and then, with r²SCAN, the best at each charge that the defect held. A relaxation stops, often at its first step in the second functional, once it is predicted to gain under 4 meV more in the first or 8 meV in the second, and that gain is counted. One that runs out of steps may have up to 50 meV left. The size correction (after Kumagai and Oba) uses a static permittivity of 11 to 32 by axis.", "This Mg has no valence electron left to give once the defect's charge is −1, so at +1 the further holes are on the host's atoms. Only the nearest neighbours are listed, so longer bonds may be left out. In such a compound of Nb, HSE06's gap may be too wide as well as too narrow, and the levels' depths err with it. The edges' error also passes into the formation energies of charged states, and of those with a shallow or localised carrier.", "The remaining notes are on the crystal's structure and ground state.", "In a wide-gap oxide of Ti, V, Nb, Ta, Mo or W, the gap in r²SCAN is typically 0 to 15% below the measured edge of absorption, by our tests."], "caution": "The crystal's structure or ground state is in some doubt; see the notes after the results.", "structure": {"cell": {"a": 13.252, "b": 3.89, "c": 6.967, "beta": 107.35}, "sites": [["In", "4i", 0.1942, 0, 0.2986], ["Nb", "4i", 0.0985, 0, 0.7177], ["O", "4i", 0.0502, 0, 0.3695], ["O", "4i", 0.1312, 0, 0.9877], ["O", "4i", 0.2468, 0, 0.6472], ["O", "4i", 0.3731, 0, 0.3051]], "relaxed_in": "r²SCAN", "starting_structure": "a calculated one from the Open Quantum Materials Database"}, "values": {"host_band_gap_eV": 5.05, "stable_charges": [1, -1], "transition_levels": [{"charges": "+1/-1", "above_valence_band_eV": 0.93, "below_conduction_band_eV": 4.13}], "formation_energy_with_fermi_level_at_valence_band_top_eV": {"+1": null, "0": 2.36, "-1": 3.17}, "formation_energy_with_fermi_level_in_mid_gap_eV": 0.64, "growth_for_these_energies": {"favours_the_defect": "most", "chemical_potentials_from_elements_at_0_K_eV": {"Mg": -5.51, "In": -2.98}, "in_equilibrium_with": ["O₂ gas at 1000 K and 1 bar", "solid In₂O₃ from the Materials Project", "solid MgNb₂O₆ from the Materials Project"]}}, "ground_state": {"method": "r²SCAN", "program": "our DFT code", "energy_above_hull_meV_per_atom": 45, "magnetic_order": "none"}, "notes_on_the_results": {"notes": ["Aligned by the mean electrostatic potential, HSE06's valence-band top lies 0.71 eV below r²SCAN's, and its conduction-band bottom 0.40 eV above r²SCAN's, whose gap is 3.94 eV with the supercell's settings. Unless it is said below, a deep level stays put while those edges move, so its depth changes by that edge's shift.", "The formation energies and levels are from single points in our DFT code with r²SCAN, at the same k-point, on the structures that VASP relaxed: the perfect cell's and the defect's at charges of +1, 0 and −1. The elements' energies are our DFT code's too, as the chemical potentials are. The structures, the spins, the orbitals that decide which states count and the relaxation that follows a capture are VASP's. So are r²SCAN's own gap and band edges above.", "The level (+1/−1) takes more than one electron at once (negative U), and there the charge 0 lies 0.12 eV higher.", "At a charge of −1, it has 6 O at 1.99 to 2.47 Å, where In had 6 O at 2.08 to 2.36 Å. At a charge of +1, it has 5 O at 1.97 to 2.49 Å, where In had 6 O at 2.08 to 2.36 Å (of which 1 O is now 3.01 Å away), and lies 0.3 Å off the site, and one O atom has moved 1.2 Å off its site, and two O have formed a bond of 1.51 Å.", "The following capture's numbers are only for information, and aren't settled, since its level may in truth be shallow. At a charge of 0 the defect can capture an electron from the conduction-band bottom, which frees 4.24 eV. The atoms then move, by 2.6 amu^½ Å in mass-weighted distance, and give 1.48 eV to phonons, so the emission peaks at 2.77 eV. Of that relaxation, 0.35 eV is the correction for the cell's size, mostly for the ions' polarisation beyond it. The motion and its forces are only those within the cell. By the forces that set off that motion, the phonons' mean energy is 60 meV, and so the Huang–Rhys factor is 25. That makes the band 0.70 eV wide at half its height in the cold, and 0.77 eV at 300 K. The two states' parabolas cross 1.3 eV up, which is the classical barrier to capture without light. Any error in HSE06's gap passes into these energies. This capture is at the level (0/−1), 0.81 eV above the valence-band top and 4.24 eV below the conduction-band bottom. That isn't among the levels above, since the state at a charge of 0 misses being stable by 0.12 eV where it comes nearest. In that state, with one unpaired electron and 63% of the atoms' spin on one O, it has 6 O at 2.01 to 2.47 Å, where In had 6 O at 2.08 to 2.36 Å.", "O₂ is taken as no richer than at 1000 K and 1 bar, and all else is at 0 K. With the Fermi level less than 1.88 eV below the conduction-band bottom its energy is below zero, so it would form until it had pushed the Fermi level back.", "With two or more holes, this defect may have a lower structure than the search found, since two O atoms can then bond, and not every pair was tried. So the values that this is likeliest to change aren't given, and the others are for the structures that were found.", "The remaining notes are on the crystal's structure and ground state.", "The crystal lies 45 meV per atom above another structure of this formula, a measured one (COD 1524100) in space group P2/c."]}, "run_times": {"this_property": ["Our DFT code, r²SCAN single point (12 atoms, 72 k-points): 7 s on 4 vCPUs (Intel Xeon).", "Our DFT code, HSE06 single point with band energies (12 atoms, 36 k-points, bands at 5 k-points): 40 s on 16 vCPUs (Intel Xeon).", "Our DFT code, r²SCAN single point with band energies (12 atoms, 135 k-points, bands at 4 k-points): 13 s on 4 vCPUs (Intel Xeon).", "Our DFT code, r²SCAN DFPT Γ-point phonons, permittivity and Born charges with their ground state (12 atoms, 72 k-points, further k-points of its own for the field's response): 22 s on 16 vCPUs (AMD EPYC).", "pydefect, finite-size charge corrections, 11 runs: 2 to 3 s each on 4 vCPUs, summing to 25 s.", "Our DFT code, r²SCAN single point, 4 runs (72 atoms, 1 k-point): from 13 s to 79 s (spin-polarised) on 4 vCPUs (Intel Xeon), summing to 3.0 min.", "Its runs, timed or not, include those on the perfect crystal, and any on an element, but not those behind its hull of competing phases."]}}